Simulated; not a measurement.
{"formula": "TiV2Mo2", "space_group": "Cmcm", "property": "electric field gradients and quadrupole couplings", "method": {"name": "r²SCAN", "program": "dft", "known_error": "In our tests on 74 crystals, none a known magnet or with a U, 83 quadrupole couplings lay typically 10% from the measured ones, but small ones can be far off, and in four salts with nearly degenerate d orbitals Fe's Mössbauer splittings were mostly 1.6 to 3 times too large."}, "notes": ["The gradients are for atoms at rest. Vzz is the tensor's principal value of largest size. A coupling is the size of eQVzz/h, for the isotope's tabulated quadrupole moment Q (Stone, IAEA, INDC(NDS)-0833, 2021). A site's number counts its element's sites in the structure's order.", "The gradients are those of the magnetic state, whose order, uneven filling of the orbitals or slight distortion can give a site a gradient or an asymmetry that the structure's symmetry forbids. Where it makes a site's atoms differ, the largest is given. An NQR line leaves out the hyperfine field of that order, which would split it."], "caution": "Some of these results are doubtful; see the notes after them.", "values": {"sites": {"Ti": {"Vzz_1e21_V_per_m2": 0.54, "asymmetry": 0.55, "isotope": "49Ti", "quadrupole_coupling_size_MHz": 3.25, "highest_NQR_line_MHz": 0.674}, "V1": {"Vzz_1e21_V_per_m2": -0.07, "asymmetry": 0.56, "Vzz_axis": "along a", "isotope": "51V", "quadrupole_coupling_size_MHz": 0.091, "highest_NQR_line_MHz": 0.019}, "V2": {"Vzz_1e21_V_per_m2": -0.61, "asymmetry": 0.14, "Vzz_axis": "along a", "isotope": "51V", "quadrupole_coupling_size_MHz": 0.772, "highest_NQR_line_MHz": 0.165}, "Mo1": {"Vzz_1e21_V_per_m2": 6.89, "asymmetry": 0.85, "isotope": "95Mo", "quadrupole_coupling_size_MHz": 3.67, "highest_NQR_line_MHz": 0.995}, "Mo2": {"Vzz_1e21_V_per_m2": 3.28, "asymmetry": 0.9, "isotope": "95Mo", "quadrupole_coupling_size_MHz": 1.75, "highest_NQR_line_MHz": 0.469}}}, "structure": {"cell": {"a": 4.225, "b": 15.38, "c": 4.533}, "sites": [["Ti", "4c", 0, 0.1474, 0.25], ["V", "4c", 0, 0.3465, 0.25], ["V", "4c", 0, 0.9545, 0.25], ["Mo", "4c", 0, 0.5467, 0.25], ["Mo", "4c", 0, 0.7541, 0.25]], "relaxed_in": "r²SCAN", "starting_structure": "a calculated one from the Alexandria database"}, "ground_state": {"method": "r²SCAN", "program": "dft", "energy_above_hull_meV_per_atom": 45, "magnetic_order": "ferromagnetic", "kind_of_order_is_decided_in_this_method": false}, "notes_on_the_results": {"notes": ["By Löwdin's projections, V1's d orbitals hold 3.91 electrons, and dxy + dx²−y² − (dxz + dyz)/2 − dz² is −0.11, with z along the axis of Vzz; V2's d orbitals hold 3.93 electrons, and dxy + dx²−y² − (dxz + dyz)/2 − dz² is −0.07, with z along the axis of Vzz. These counts move charge from anions to cations, so they compare only between sites with like neighbours, and to about 0.03 electron. A positive imbalance makes Vzz more positive, but uneven p orbitals, which aren't counted, often outweigh it.", "At Ti, Mo1 and Mo2, a coarser mesh of k-points may change the gradient by up to a quarter, or by 0.04 × 10²¹ V/m² where it is small.", "Where the asymmetry is near 1, Vzz's sign and axis say little.", "The remaining notes are on the crystal's structure and ground state.", "The magnetic order is undecided, since the lowest states are too close to rank with confidence. DFT often gives a metal weak moments that the real one lacks, so this one's may not be real."]}, "run_times": {"this_property": ["r²SCAN single point with electric field gradients, 2 runs (10 atoms, spin-polarised): 67 s (1,350 k-points) and 2.0 min (2,646 k-points) on 16 vCPUs (AMD EPYC).", "r²SCAN single point (10 atoms, 576 k-points, spin-polarised): 60 s on 16 vCPUs (AMD EPYC).", "Together these used 66 vCPU-minutes."]}}